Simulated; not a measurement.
{"formula": "Hf5TaFe6", "space_group": "Cmmm", "property": "relaxed structure and formation energy", "method": {"name": "r²SCAN", "program": "our DFT code", "known_error": "On magnetic metals in our tests, it missed measured formation enthalpies by 0.08 eV per atom and volumes by 2% on average. Its competing phases and elements may have used any of our builds. Put on one zero, their energies agreed within 0.13 meV per atom in nine of ten, but about one magnetic run in fifty ended in another state."}, "notes": ["A learned potential took the relaxation's first steps, and DFT finished it. No distortion of lower symmetry was looked for, except any that an order of spins or orbitals brings, so the crystal may be unstable against one.", "The values with spin–orbit coupling rest on a further run, with no atom moved and the spins started along c. All the others leave it out. In our tests on six compounds, our DFT code and VASP differed by 0.01 eV per atom on average in the coupling's effect on the formation energy.", "The hull is built from a list of measured and predicted phases of these elements, in the same method. Most of those were relaxed by a learned potential and then loosely by DFT, which in a few left the potential's cell as it was.", "In our tests the cohesive energies of 22 transition metals missed by 0.4 eV per atom on average, and a compound carries its elements' errors in proportion.", "The states at the Fermi level are averaged over about 0.1 eV.", "A label such as Hf1 counts that element's sites, in the structure's order.", "The formation energy is relative to hcp Hf, bcc Ta and ferromagnetic bcc Fe.", "Our list of phases has no other structure of this formula, so none was compared.", "r²SCAN puts the magnetic metals Cr, Fe and Co too low in energy beside many of their compounds, so one that has been made can seem unstable, most of all where that element is among its competing phases. In our tests, the formation energies of CoSb, Co₂P, Zr₂Co, HfCo₂, FeGe, FeSi and Cr₃Si lay about 0.1 to 0.2 eV per atom above measured ones, but those of Pt's alloys with Cr or Fe (CrPt₃, FePt, FePt₃ and Fe₃Pt) lay about as far below.", "r²SCAN can give a metal moments that are too large, or that the real one lacks, and can choose the wrong order."], "structure": {"cell": {"a": 4.439, "b": 13.315, "c": 6.185}, "sites": [["Hf", "2a", 0, 0, 0], ["Hf", "4i", 0, 0.3331, 0], ["Hf", "4j", 0, 0.3338, 0.5], ["Ta", "2d", 0, 0, 0.5], ["Fe", "4l", 0, 0.5, 0.2575], ["Fe", "8n", 0, 0.1631, 0.2537]], "relaxed_in": "r²SCAN", "before_relaxation": {"source": "a calculated one from the Alexandria database", "space_group": "Cmmm", "cell": {"a": 4.41, "b": 13.232, "c": 6.256}, "sites": [["Hf", "2a", 0, 0, 0], ["Hf", "4i", 0, 0.3333, 0], ["Hf", "4j", 0, 0.334, 0.5], ["Ta", "2d", 0, 0, 0.5], ["Fe", "4l", 0, 0.5, 0.2569], ["Fe", "8n", 0, 0.1636, 0.2534]]}}, "values": {"formation_energy_eV_per_atom": -0.119, "energy_above_hull_meV_per_atom": 73, "cohesive_energy_eV_per_atom": 5.77, "band_gap_eV": 0.0, "states_at_fermi_level_per_eV_per_atom": 0.34, "unenhanced_sommerfeld_coefficient_mJ_per_K2_per_mol_of_atoms": 0.81, "density_g_per_cm3": 12.8, "volume_Å3_per_atom": 15.23, "magnetic_order": "antiferromagnetic", "kind_of_order_is_decided_in_this_method": true, "net_moment_μB_per_formula_unit": 0.0, "formation_energy_with_spin_orbit_eV_per_atom": -0.133, "band_gap_with_spin_orbit_eV": 0.0, "states_at_fermi_level_with_spin_orbit_per_eV_per_atom": 0.34, "dimensions_of_bonding": 3, "is_polar": false, "nearest_neighbours_Å": {"Ta–Fe": 2.65, "Hf–Fe": 2.67}, "neighbours": {"Hf1": "8 Fe (4 at 2.68 and 4 at 2.73 Å), 2 Ta at 3.09 Å and 4 Hf at 3.14 Å", "Hf2": "8 Fe (4 at 2.72, 2 at 2.73 and 2 at 2.75 Å) and 6 Hf (2 at 3.09, 2 at 3.13 and 2 at 3.14 Å)", "Hf3": "8 Fe (2 at 2.67, 4 at 2.69 and 2 at 2.74 Å), 4 Hf (2 at 3.09 and 2 at 3.15 Å) and 2 Ta at 3.13 Å", "Ta": "8 Fe (4 at 2.65 and 4 at 2.68 Å) and 6 Hf (2 at 3.09 and 4 at 3.13 Å)", "Fe1": "6 Hf (2 at 2.67 and 4 at 2.73 Å), 2 Ta at 2.68 Å and 6 Fe (1 at 3.00, 4 at 3.11 and 1 at 3.19 Å)", "Fe2": "1 Ta at 2.65 Å, 7 Hf at 2.68 to 2.75 Å and 6 Fe at 3.05 to 3.21 Å"}, "lowest_mixture_of_other_formulas": [{"formula": "HfFe2", "space_group": "Fd-3m", "share_of_atoms": 0.75, "formation_energy_eV_per_atom": -0.256, "structure_is_from": "the Materials Project"}, {"formula": "Hf", "share_of_atoms": 0.167}, {"formula": "Ta", "space_group": "P-42_1m", "share_of_atoms": 0.083, "formation_energy_eV_per_atom": -0.01, "lies_below_the_elements_reference": true, "structure_is_from": "the Materials Project"}], "energy_above_that_mixture_meV_per_atom": 73}, "notes_on_the_results": {"notes": ["The relaxed crystal is itself among the listed phases, one from Alexandria."]}, "run_times": {"relaxation_and_ground_state": ["The learned potential PET-OMat, first guess at the structure, which DFT may not use (12 atoms): 14 s on 4 vCPUs (AMD EPYC).", "Our DFT code, r²SCAN single point, 6 runs (12 atoms): from 20 s (270 k-points, light settings) to 94 s (192 k-points, spin-polarised, light settings) on 4 vCPUs, summing to 5.2 min.", "Our DFT code, r²SCAN single point, 43 runs (spin-polarised): from 13 s (12 atoms, 270 k-points, light settings) to 80 s (24 atoms, 210 k-points, light settings) on 16 vCPUs, summing to 24 min.", "Our DFT code, r²SCAN relaxation, 7 runs (spin-polarised): from 24 s (12 atoms, 192 k-points, 5 steps) to 87 s (12 atoms, 480 k-points, 4 steps) on 16 vCPUs (AMD EPYC), summing to 5.3 min.", "Our DFT code, r²SCAN single point, 2 runs (24 atoms, 135 k-points, spin-polarised, light settings): 6.0 to 6.1 min each on 16 vCPUs (AMD EPYC).", "Our DFT code, r²SCAN single point (12 atoms, 192 k-points, spin-polarised, light settings): 1.9 min on 4 vCPUs (AMD EPYC).", "Our DFT code, r²SCAN single point with band energies (12 atoms, 480 k-points, bands at 204 k-points, spin-polarised): 61 s on 16 vCPUs (AMD EPYC).", "Our DFT code, r²SCAN single point with density of states (12 atoms, 135 k-points, 1,080-point k-mesh for the density of states, spin-polarised): 37 s on 16 vCPUs (AMD EPYC).", "Our DFT code, r²SCAN+SOC single point with density of states (12 atoms, 135 k-points, 1,080-point k-mesh for the density of states): 2.4 min on 16 vCPUs (AMD EPYC).", "Together these used 13 vCPU-hours."]}}